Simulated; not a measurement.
{"formula": "La2Rh5InSi2", "space_group": "P4/mbm", "property": "electric field gradients and quadrupole couplings", "method": {"name": "r²SCAN", "program": "dft", "known_error": "In our tests on 74 crystals, 83 quadrupole couplings of various elements lay typically 10% from the measured ones, and within 25% four times in five, though small ones can be far off."}, "notes": ["The gradients are for atoms at rest. Vzz is the tensor's principal value of largest size. A coupling is the size of eQVzz/h, for the isotope's tabulated quadrupole moment Q (Stone, IAEA, INDC(NDS)-0833, 2021). A site's number counts its element's sites in the structure's order.", "Spin–orbit coupling is left out, which can move the gradients at and beside In. In our tests it moved some heavy elements' by next to nothing, and Bi's in Bi₂Se₃ by over half."], "caution": "Some of these results are doubtful; see the notes after them.", "values": {"sites": {"La": {"Vzz_1e21_V_per_m2": 20.7, "asymmetry": 0.29, "isotope": "139La", "quadrupole_coupling_size_MHz": 103, "highest_NQR_line_MHz": 21.9}, "Rh1": {"Vzz_1e21_V_per_m2": 4.26, "asymmetry": 0.8}, "Rh2": {"Vzz_1e21_V_per_m2": 3.85, "asymmetry": 0.06}, "In": {"Vzz_1e21_V_per_m2": 7.38, "asymmetry": 0.0, "Vzz_axis": "along c", "isotope": "115In", "quadrupole_coupling_size_MHz": 138, "highest_NQR_line_MHz": 23.0}, "Si": {"Vzz_1e21_V_per_m2": -1.52, "asymmetry": 0.89}}}, "structure": {"cell": {"a": 10.096, "c": 3.507}, "sites": [["La", "4g", 0.178, 0.678, 0], ["Rh", "2c", 0, 0.5, 0.5], ["Rh", "8j", 0.0689, 0.2243, 0.5], ["In", "2a", 0, 0, 0], ["Si", "4g", 0.3805, 0.8805, 0]], "relaxed_in": "r²SCAN", "starting_structure": "a calculated one from the Alexandria database"}, "ground_state": {"method": "r²SCAN", "program": "dft", "energy_above_hull_meV_per_atom": 79, "magnetic_order": "none"}, "notes_on_the_results": {"notes": ["By Löwdin's projections, In's p orbital along the axis of Vzz holds 0.68 electrons, and the two across it 0.81 each on average. These counts move charge from anions to cations, so they compare only between sites with like neighbours, and to about 0.03 electron. In our tests an imbalance of under 0.2 electron followed the gradient poorly.", "At La, Rh1, Rh2 and Si, a coarser mesh of k-points may change the gradient by up to a quarter, or by 0.04 × 10²¹ V/m² where it is small.", "Where the asymmetry is near 1, Vzz's sign and axis say little."]}, "run_times": {"this_property": ["r²SCAN single point with electric field gradients, 2 runs (20 atoms): 20 s (252 k-points) and 45 s (550 k-points) on 16 vCPUs (Intel Xeon).", "r²SCAN single point (20 atoms, 252 k-points): 29 s on 16 vCPUs (Intel Xeon).", "Together these used 25 vCPU-minutes."]}}